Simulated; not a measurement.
{"material": "YCu₅ on 3C-SiC(001)", "family": "contacts to silicon carbide", "design": {"semiconductor": "3C-SiC", "face": "(001)", "contact": "YCu5"}, "name": "YCu₅ on 3C-SiC(001)", "semiconductor": "3C-SiC", "semiconductor_face": "(001)", "contact": "YCu5", "contact_structure": "relaxed from COD 2106139", "contact_space_group": "P6/mmm", "spin": "none, so any magnetic order is left out", "terminating_element": null, "segregated_element": null, "method": "Periodic cells of alternating semiconductor and contact, each with two interfaces and its own orientation of the contact, which takes the strain. The learned potential PET-MAD chose each cell's endings and arrangement. Our DFT code then relaxed all but the semiconductor's middle in r²SCAN (PAW, 480 eV). A barrier joins r²SCAN's Fermi level to the bulk's HSE06 band edges through the electrostatic potential in that middle, with spin–orbit coupling in the valence edge. It and the interface energy are means of the cell's two interfaces. The interface energy is against the bulk semiconductor and the strained contact, whose strain energy is the learned potential's, at the chemical potentials given, which are in the middle of any range that is left free, and against the pure element for any added atoms. That with no reservoir has each cell at the potentials that favour it least, of those that the two crystals allow. A relaxation has settled once its forces are under 0.12 eV/Å and the next step promises under 0.03 eV, or once they are under 0.35 eV/Å and two steps have gained under 0.03 eV.", "check_against_measurements": {"summary": "This method failed its comparison with measurements on such contacts. Against 8 published barriers of cleanly laid or reacted contacts on bare 6H-SiC, it was 0.39 eV off (root mean square), and 0.18 eV too high on average. Seven more, on oxygen-covered 3C-SiC, were 0.71 eV too low. Over all 15, the difference between two contacts was 0.51 eV off, which is worse than the 0.41 eV of predicting none, and had the right sign in only 12 of 23 pairs that differ by 0.2 eV or more. Most compounds, and interface energies, are unchecked. The calculated gaps are 0.11 to 0.14 eV under the measured ones in Hara's thesis (Kyoto University). So these values are this method's, and aren't known to be a real contact's.", "properties": {}}, "notes": ["every interface is clean and at 0 K; the search lets the outer 3 to 4 Å of each crystal mix, which for a reactive metal can take up most or all of the contact, as that may be only 11 Å thick", "the search is short and can miss the lowest arrangement, and the barriers have no image lowering or band bending", "the k-mesh is shifted to leave out the zone's centre, so states at a band's very edge aren't sampled; a negative barrier means that the Fermi level lies in the band, and its size is rough", "VASP supplied the band edges' small steps from the k-mesh to the true extrema, and the spin–orbit shift"], "electron_barrier_eV": 0.45, "hole_barrier_eV": 1.78, "hse06_band_gap_eV": 2.22, "interface_energy_J_per_m2": 1.7, "interface_energy_with_no_reservoir_J_per_m2": 2.15, "values_are": "means over the cells", "cells_without_a_result": 0, "barrier_standard_error_eV": 0.19, "barrier_standard_error_is": "from the 0.27 eV by which such a contact's cells usually scatter", "chemical_potentials_against_the_elements_eV": {"Si": -0.36, "C": -0.36, "Y": -0.6, "Cu": -0.12}, "cells": [{"contact_face": "(10-10)", "contact_strains_percent": [-0.8, -5.3], "area_angstrom2": 75.8, "formula": "C72Cu64Si80Y16", "electron_barrier_eV": 0.42, "hole_barrier_eV": 1.8, "interface_energy_J_per_m2": 1.63, "rough_electron_barriers_at_the_semiconductors_upper_and_lower_faces_from_the_field_in_its_middle_eV": [0.55, 0.29], "k_mesh": [4, 2, 1], "largest_force_eV_per_angstrom": 0.049, "relaxation_settled": true, "thickest_mixed_layer_angstrom": 0.0, "contact_atoms": 80, "contact_atoms_over_3.6_angstrom_from_the_semiconductors": 61, "structure_from_the_learned_potential": {"lattice_angstrom": [[-6.157, 0.0, 0.0], [-3.079, -12.314, 0.0], [3.377, 3.077, 37.113]], "species": ["Cu", "Cu", "Cu", "Cu", "Cu", "Cu", "Cu", "Cu", "Cu", "Cu", "Cu", "Cu", "Cu", "Cu", "Cu", "Cu", "Y", "Y", "Y", "Y", "Cu", "Cu", "Cu", "Cu", "Si", "Si", "Si", "Si", "Si", "Si", "Si", "Si", "C", "C", "C", "C", "C", "C", "C", "C", "Si", "Si", "Si", "Si", "Si", "Si", "Si", "Si", "C", "C", "C", "C", "C", "C", "C", "C", "Si", "Si", "Si", "Si", "Si", "Si", "Si", "Si", "C", "C", "C", "C", "C", "C", "C", "C", "Si", "Si", "Si", "Si", "Si", "Si", "Si", "Si", "C", "C", "C", "C", "C", "C", "C", "C", "Si", "Si", "Si", "Si", "Si", "Si", "Si", "Si", "C", "C", "C", "C", "C", "C", "C", "C", "Si", "Si", "Si", "Si", "Si", "Si", "Si", "Si", "C", "C", "C", "C", "C", "C", "C", "C", "Si", "Si", "Si", "Si", "Si", "Si", "Si", "Si", "C", "C", "C", "C", "C", "C", "C", "C", "Si", "Si", "Si", "Si", "Si", "Si", "Si", "Si", "C", "C", "C", "C", "C", "C", "C", "C", "Si", "Si", "Si", "Si", "Si", "Si", "Si", "Si", "C", "C", "C", "C", "C", "C", "C", "C", "Si", "Si", "Si", "Si", "Si", "Si", "Si", "Si", "Cu", "Cu", "Cu", "Cu", "Y", "Y", "Y", "Y", "Cu", "Cu", "Cu", "Cu", "Cu", "Cu", "Cu", "Cu", "Cu", "Cu", "Cu", "Cu", "Cu", "Cu", "Cu", "Cu", "Y", "Y", "Y", "Y", "Cu", "Cu", "Cu", "Cu", "Cu", "Cu", "Cu", "Cu", "Cu", "Cu", "Cu", "Cu", "Cu", "Cu", "Cu", "Cu", "Cu", "Cu", "Cu", "Cu", "Y", "Y", "Y", "Y", "Cu", "Cu", "Cu", "Cu"], "cartesian_positions_angstrom": [[-1.142, -0.016, -15.401], [-5.011, -3.061, -15.406], [-2.736, -6.156, -15.272], [-6.496, -9.239, -15.276], [-0.989, -2.343, -14.639], [-5.161, -0.736, -14.639], [-2.48, -8.452, -14.565], [-4.89, -5.368, -14.571], [-4.344, -10.024, -14.572], [-6.754, -6.942, -14.564], [-6.28, -11.556, -14.535], [-2.952, -3.833, -14.535], [-4.615, -7.696, -13.929], [-7.05, -4.702, -13.834], [-8.34, -10.692, -13.836], [-3.073, -1.537, -13.838], [-4.05, -12.304, -12.534], [-5.171, -3.085, -12.539], [-2.945, -6.006, -12.306], [-6.293, -9.381, -12.312], [-1.957, -3.052, -12.253], [-4.199, -0.031, -12.249], [-3.255, -8.945, -12.196], [-5.98, -6.439, -12.206], [-4.622, -7.694, -10.398], [-8.058, -10.857, -10.396], [-1.178, -4.528, -10.395], [-7.689, -7.692, -10.397], [-4.844, -4.666, -10.288], [-4.396, -10.717, -10.289], [-4.882, -1.417, -10.285], [-1.278, -1.654, -10.285], [-7.688, -9.257, -9.332], [-1.55, -6.127, -9.333], [-4.607, -3.048, -9.291], [-1.553, -0.022, -9.291], [-4.634, -9.197, -9.236], [-4.604, -6.187, -9.239], [-1.494, -3.107, -9.177], [-7.744, -12.277, -9.177], [-3.068, -3.075, -8.192], [-3.09, 0.004, -8.191], [-6.176, -9.252, -8.185], [-3.063, -6.134, -8.186], [-3.071, -9.212, -8.182], [-6.165, -6.172, -8.181], [-6.125, -3.075, -8.12], [-3.112, -12.31, -8.12], [-3.062, -7.677, -7.1], [-3.08, -1.536, -7.097], [-6.175, -7.708, -7.1], [-6.161, -10.777, -7.093], [-3.077, -4.61, -7.093], [-3.095, -10.748, -7.08], [-6.143, -4.637, -7.079], [-6.158, -1.535, -7.048], [-4.618, -7.694, -6.005], [-1.537, -4.618, -5.992], [-7.701, -10.771, -5.992], [-4.629, -10.763, -5.986], [-4.608, -4.627, -5.986], [-7.697, -7.695, -5.988], [-4.61, -1.535, -5.983], [-1.549, -1.539, -5.983], [-7.697, -9.234, -4.903], [-1.539, -6.156, -4.903], [-1.541, -3.08, -4.901], [-4.621, -9.226, -4.904], [-4.616, -6.163, -4.904], [-4.615, -3.081, -4.903], [-4.616, 0.005, -4.901], [-1.542, 0.006, -4.903], [-6.157, -12.314, -3.81], [-6.157, -9.236, -3.81], [-6.157, -6.157, -3.81], [-3.079, -12.314, -3.81], [-3.079, -9.236, -3.81], [-3.079, -6.157, -3.81], [-3.079, -3.079, -3.81], [-6.157, -3.079, -3.81], [-6.157, -10.775, -2.721], [-6.157, -7.696, -2.721], [-6.157, -4.618, -2.721], [-3.079, -10.775, -2.721], [-3.079, -7.696, -2.721], [-3.079, -4.618, -2.721], [-3.079, -1.539, -2.721], [-6.157, -1.539, -2.721], [-1.539, -1.539, -1.633], [-4.618, -10.775, -1.633], [-4.618, -7.696, -1.633], [-4.618, -1.539, -1.633], [-7.696, -10.775, -1.633], [-7.696, -7.696, -1.633], [-1.539, -4.618, -1.633], [-4.618, -4.618, -1.633], [-1.539, 0.0, -0.544], [-4.618, -9.236, -0.544], [-4.618, -6.157, -0.544], [-4.618, 0.0, -0.544], [-7.696, -9.236, -0.544], [-1.539, -6.157, -0.544], [-1.539, -3.079, -0.544], [-4.618, -3.079, -0.544], [-6.157, -3.079, 0.544], [-3.079, -12.314, 0.544], [-3.079, -9.236, 0.544], [-3.079, -3.079, 0.544], [-6.157, -12.314, 0.544], [-6.157, -9.236, 0.544], [-6.157, -6.157, 0.544], [-3.079, -6.157, 0.544], [-6.157, -1.539, 1.633], [-3.079, -10.775, 1.633], [-3.079, -7.696, 1.633], [-3.079, -1.539, 1.633], [-6.157, -10.775, 1.633], [-6.157, -7.696, 1.633], [-6.157, -4.618, 1.633], [-3.079, -4.618, 1.633], [-4.618, -4.618, 2.721], [-4.618, -1.539, 2.721], [-7.696, -10.775, 2.721], [-1.539, -4.618, 2.721], [-1.539, -1.539, 2.721], [-4.618, -10.775, 2.721], [-4.618, -7.696, 2.721], [-7.696, -7.696, 2.721], [-4.618, -3.079, 3.81], [-7.696, -12.314, 3.81], [-7.696, -9.236, 3.81], [-1.539, -3.079, 3.81], [-4.618, -12.314, 3.81], [-4.618, -9.236, 3.81], [-4.618, -6.157, 3.81], [-1.539, -6.157, 3.81], [-3.081, -6.164, 4.901], [-3.08, -3.078, 4.896], [-6.154, -12.318, 4.897], [-6.154, -6.163, 4.898], [-6.153, -3.08, 4.899], [-3.08, -12.322, 4.897], [-3.08, -9.23, 4.898], [-6.156, -9.232, 4.899], [-3.083, -10.773, 5.973], [-3.075, -1.543, 5.992], [-6.154, -10.774, 5.983], [-3.086, -4.621, 5.982], [-6.152, -1.546, 5.999], [-6.148, -4.625, 5.986], [-6.156, -7.695, 6.007], [-3.086, -7.698, 6.012], [-7.702, -10.789, 7.046], [-1.54, -4.614, 7.046], [-4.606, -1.544, 7.086], [-4.613, -10.774, 7.065], [-1.539, -1.542, 7.086], [-4.613, -4.623, 7.08], [-4.627, -7.7, 7.109], [-7.695, -7.699, 7.097], [-4.599, -12.31, 8.147], [-4.615, -0.004, 8.149], [-7.705, -9.258, 8.144], [-4.611, -3.086, 8.176], [-1.528, -3.092, 8.15], [-1.549, -6.136, 8.144], [-4.636, -9.233, 8.199], [-4.616, -6.167, 8.217], [-6.135, -12.093, 9.222], [-3.064, -9.394, 9.244], [-3.07, -12.22, 9.251], [-3.06, -3.25, 9.254], [-6.192, -5.912, 9.248], [-6.203, -9.541, 9.255], [-6.15, -3.192, 9.278], [-3.051, -6.019, 9.31], [-2.116, -7.721, 11.042], [-6.58, -1.542, 11.097], [-4.183, -4.575, 11.218], [-5.937, -10.834, 11.214], [-4.94, -7.71, 11.204], [-1.303, -4.614, 11.477], [-3.761, -1.509, 11.491], [-8.914, -10.771, 11.702], [-1.696, -0.058, 12.807], [-6.9, -9.148, 12.762], [-5.529, -3.103, 12.896], [-3.184, -6.207, 12.88], [-1.487, -2.317, 13.503], [-7.194, -6.92, 13.491], [-5.294, -5.399, 13.489], [-4.88, -10.043, 13.545], [-2.904, -8.496, 13.583], [-3.394, -3.868, 13.594], [-6.833, -11.508, 13.605], [-5.737, -0.782, 13.629], [-5.062, -7.703, 14.207], [-1.242, -4.623, 14.341], [-3.577, -1.541, 14.348], [-2.8, -10.791, 14.488], [-6.987, -9.207, 15.79], [-3.174, -6.173, 15.81], [-5.484, -3.088, 15.837], [-1.657, -0.015, 15.842], [-6.225, -6.186, 15.774], [-2.404, -3.081, 15.809], [-4.701, -0.03, 15.848], [-3.962, -9.191, 15.814], [-5.095, -7.689, 17.336], [-1.246, -4.637, 17.276], [-3.554, -1.559, 17.34], [-2.777, -10.762, 17.281], [-7.215, -6.923, 18.04], [-3.352, -3.861, 18.06], [-5.674, -0.767, 18.066], [-4.897, -10.014, 18.035], [-2.975, -8.466, 18.053], [-5.289, -5.386, 18.053], [-1.429, -2.328, 18.055], [-6.829, -11.543, 18.05], [-7.004, -9.219, 18.786], [-3.171, -6.157, 18.796], [-5.465, -3.084, 18.803], [-1.642, -0.025, 18.806], [-2.779, -10.776, 20.26], [-5.062, -7.685, 20.312], [-1.239, -4.622, 20.274], [-3.576, -1.557, 20.317], [-2.006, -7.682, 20.29], [-4.319, -4.622, 20.316], [-0.476, -1.562, 20.296], [-5.859, -10.772, 20.25]]}, "structure_relaxed_in_r2scan": {"lattice_angstrom": [[-6.157, 0.0, 0.0], [-3.079, -12.314, 0.0], [3.372, 3.07, 37.228]], "species": ["Cu", "Cu", "Cu", "Cu", "Cu", "Cu", "Cu", "Cu", "Cu", "Cu", "Cu", "Cu", "Cu", "Cu", "Cu", "Cu", "Y", "Y", "Y", "Y", "Cu", "Cu", "Cu", "Cu", "Si", "Si", "Si", "Si", "Si", "Si", "Si", "Si", "C", "C", "C", "C", "C", "C", "C", "C", "Si", "Si", "Si", "Si", "Si", "Si", "Si", "Si", "C", "C", "C", "C", "C", "C", "C", "C", "Si", "Si", "Si", "Si", "Si", "Si", "Si", "Si", "C", "C", "C", "C", "C", "C", "C", "C", "Si", "Si", "Si", "Si", "Si", "Si", "Si", "Si", "C", "C", "C", "C", "C", "C", "C", "C", "Si", "Si", "Si", "Si", "Si", "Si", "Si", "Si", "C", "C", "C", "C", "C", "C", "C", "C", "Si", "Si", "Si", "Si", "Si", "Si", "Si", "Si", "C", "C", "C", "C", "C", "C", "C", "C", "Si", "Si", "Si", "Si", "Si", "Si", "Si", "Si", "C", "C", "C", "C", "C", "C", "C", "C", "Si", "Si", "Si", "Si", "Si", "Si", "Si", "Si", "C", "C", "C", "C", "C", "C", "C", "C", "Si", "Si", "Si", "Si", "Si", "Si", "Si", "Si", "C", "C", "C", "C", "C", "C", "C", "C", "Si", "Si", "Si", "Si", "Si", "Si", "Si", "Si", "Cu", "Cu", "Cu", "Cu", "Y", "Y", "Y", "Y", "Cu", "Cu", "Cu", "Cu", "Cu", "Cu", "Cu", "Cu", "Cu", "Cu", "Cu", "Cu", "Cu", "Cu", "Cu", "Cu", "Y", "Y", "Y", "Y", "Cu", "Cu", "Cu", "Cu", "Cu", "Cu", "Cu", "Cu", "Cu", "Cu", "Cu", "Cu", "Cu", "Cu", "Cu", "Cu", "Cu", "Cu", "Cu", "Cu", "Y", "Y", "Y", "Y", "Cu", "Cu", "Cu", "Cu"], "cartesian_positions_angstrom": [[-1.12, -0.002, -15.431], [-5.008, -3.073, -15.436], [-2.73, -6.16, -15.348], [-6.488, -9.238, -15.35], [-0.964, -2.335, -14.639], [-5.164, -0.746, -14.64], [-2.47, -8.459, -14.607], [-4.874, -5.381, -14.598], [-4.344, -10.011, -14.6], [-6.752, -6.937, -14.601], [-6.274, -11.553, -14.579], [-2.937, -3.841, -14.582], [-4.61, -7.698, -14.008], [-7.015, -4.689, -13.912], [-8.357, -10.708, -13.923], [-3.064, -1.539, -13.931], [-4.057, -12.293, -12.565], [-5.148, -3.096, -12.564], [-2.888, -6.038, -12.418], [-6.338, -9.36, -12.416], [-1.957, -3.05, -12.283], [-4.176, -0.031, -12.278], [-3.31, -8.962, -12.216], [-5.91, -6.451, -12.208], [-4.606, -7.693, -10.407], [-8.004, -10.861, -10.397], [-1.228, -4.532, -10.396], [-7.705, -7.697, -10.407], [-4.813, -4.677, -10.316], [-4.422, -10.719, -10.317], [-4.821, -1.424, -10.321], [-1.338, -1.65, -10.321], [-7.697, -9.252, -9.321], [-1.539, -6.141, -9.32], [-4.613, -3.059, -9.293], [-1.546, -0.019, -9.289], [-4.631, -9.202, -9.245], [-4.604, -6.19, -9.24], [-1.499, -3.101, -9.189], [-7.738, -12.29, -9.186], [-3.07, -3.076, -8.193], [-3.088, -0.001, -8.191], [-6.174, -9.251, -8.187], [-3.061, -6.14, -8.185], [-3.075, -9.214, -8.178], [-6.161, -6.179, -8.178], [-6.13, -3.076, -8.133], [-3.107, -12.317, -8.131], [-3.063, -7.682, -7.089], [-3.079, -1.539, -7.092], [-6.172, -7.71, -7.089], [-6.158, -10.779, -7.091], [-3.078, -4.612, -7.09], [-3.092, -10.756, -7.079], [-6.144, -4.636, -7.08], [-6.158, -1.54, -7.05], [-4.618, -7.696, -6.0], [-1.537, -4.618, -5.994], [-7.698, -10.774, -5.994], [-4.627, -10.766, -5.988], [-4.61, -4.626, -5.988], [-7.696, -7.696, -5.985], [-4.61, -1.537, -5.985], [-1.547, -1.542, -5.985], [-7.697, -9.237, -4.901], [-1.539, -6.156, -4.902], [-1.541, -3.081, -4.9], [-4.62, -9.23, -4.903], [-4.616, -6.162, -4.903], [-4.616, -3.082, -4.902], [-4.616, 0.003, -4.9], [-1.542, 0.003, -4.902], [-6.157, -12.314, -3.81], [-6.157, -9.236, -3.81], [-6.157, -6.157, -3.81], [-3.079, -12.314, -3.81], [-3.079, -9.236, -3.81], [-3.079, -6.157, -3.81], [-3.079, -3.079, -3.81], [-6.157, -3.079, -3.81], [-6.157, -10.775, -2.721], [-6.157, -7.696, -2.721], [-6.157, -4.618, -2.721], [-3.079, -10.775, -2.721], [-3.079, -7.696, -2.721], [-3.079, -4.618, -2.721], [-3.079, -1.539, -2.721], [-6.157, -1.539, -2.721], [-1.539, -1.539, -1.633], [-4.618, -10.775, -1.633], [-4.618, -7.696, -1.633], [-4.618, -1.539, -1.633], [-7.696, -10.775, -1.633], [-7.696, -7.696, -1.633], [-1.539, -4.618, -1.633], [-4.618, -4.618, -1.633], [-1.539, 0.0, -0.544], [-4.618, -9.236, -0.544], [-4.618, -6.157, -0.544], [-4.618, 0.0, -0.544], [-7.696, -9.236, -0.544], [-1.539, -6.157, -0.544], [-1.539, -3.079, -0.544], [-4.618, -3.079, -0.544], [-6.157, -3.079, 0.544], [-3.079, -12.314, 0.544], [-3.079, -9.236, 0.544], [-3.079, -3.079, 0.544], [-6.157, -12.314, 0.544], [-6.157, -9.236, 0.544], [-6.157, -6.157, 0.544], [-3.079, -6.157, 0.544], [-6.157, -1.539, 1.633], [-3.079, -10.775, 1.633], [-3.079, -7.696, 1.633], [-3.079, -1.539, 1.633], [-6.157, -10.775, 1.633], [-6.157, -7.696, 1.633], [-6.157, -4.618, 1.633], [-3.079, -4.618, 1.633], [-4.618, -4.618, 2.721], [-4.618, -1.539, 2.721], [-7.696, -10.775, 2.721], [-1.539, -4.618, 2.721], [-1.539, -1.539, 2.721], [-4.618, -10.775, 2.721], [-4.618, -7.696, 2.721], [-7.696, -7.696, 2.721], [-4.618, -3.079, 3.81], [-7.696, -12.314, 3.81], [-7.696, -9.236, 3.81], [-1.539, -3.079, 3.81], [-4.618, -12.314, 3.81], [-4.618, -9.236, 3.81], [-4.618, -6.157, 3.81], [-1.539, -6.157, 3.81], [-3.079, -6.158, 4.903], [-3.08, -3.076, 4.899], [-6.156, -12.316, 4.898], [-6.158, -6.158, 4.905], [-6.158, -3.082, 4.902], [-3.081, -12.314, 4.898], [-3.079, -9.234, 4.901], [-6.157, -9.231, 4.903], [-3.081, -10.774, 5.98], [-3.08, -1.54, 5.986], [-6.154, -10.774, 5.98], [-3.084, -4.615, 5.985], [-6.164, -1.541, 5.984], [-6.158, -4.623, 5.997], [-6.159, -7.692, 6.001], [-3.078, -7.697, 5.996], [-7.693, -10.779, 7.061], [-1.552, -4.613, 7.077], [-4.627, -1.535, 7.069], [-4.62, -10.777, 7.074], [-1.54, -1.536, 7.081], [-4.614, -4.616, 7.088], [-4.615, -7.701, 7.089], [-7.701, -7.698, 7.099], [-4.619, -12.312, 8.163], [-4.62, 0.003, 8.136], [-7.691, -9.252, 8.163], [-4.63, -3.07, 8.162], [-1.547, -3.082, 8.164], [-1.56, -6.139, 8.18], [-4.62, -9.239, 8.168], [-4.601, -6.166, 8.184], [-6.166, -12.36, 9.256], [-3.074, -9.363, 9.258], [-3.071, -12.227, 9.254], [-3.091, -2.979, 9.26], [-6.161, -6.097, 9.262], [-6.17, -9.249, 9.295], [-6.156, -3.14, 9.287], [-3.082, -6.146, 9.34], [-2.268, -7.774, 11.07], [-6.462, -1.517, 11.122], [-3.977, -4.557, 11.077], [-5.944, -10.819, 11.148], [-5.053, -7.698, 11.462], [-1.194, -4.62, 11.463], [-3.582, -1.514, 11.662], [-8.889, -10.805, 11.697], [-1.614, -0.015, 12.916], [-6.972, -9.204, 12.896], [-5.467, -3.12, 12.907], [-3.136, -6.163, 12.902], [-1.414, -2.31, 13.539], [-7.19, -6.929, 13.523], [-5.248, -5.401, 13.53], [-4.878, -10.025, 13.55], [-2.938, -8.472, 13.606], [-3.344, -3.856, 13.589], [-6.801, -11.524, 13.63], [-5.658, -0.8, 13.641], [-5.073, -7.702, 14.337], [-1.215, -4.629, 14.341], [-3.519, -1.543, 14.456], [-2.779, -10.788, 14.485], [-6.994, -9.222, 15.878], [-3.157, -6.16, 15.862], [-5.464, -3.098, 15.882], [-1.619, -0.01, 15.925], [-6.23, -6.17, 15.814], [-2.362, -3.097, 15.843], [-4.688, -0.016, 15.888], [-3.948, -9.224, 15.851], [-5.077, -7.691, 17.362], [-1.232, -4.637, 17.339], [-3.545, -1.566, 17.379], [-2.765, -10.769, 17.364], [-7.196, -6.93, 18.094], [-3.345, -3.868, 18.1], [-5.661, -0.777, 18.115], [-4.885, -10.011, 18.099], [-2.964, -8.467, 18.1], [-5.274, -5.391, 18.095], [-1.424, -2.329, 18.104], [-6.815, -11.553, 18.11], [-7.0, -9.231, 18.844], [-3.16, -6.164, 18.841], [-5.459, -3.092, 18.846], [-1.626, -0.02, 18.866], [-2.773, -10.779, 20.335], [-5.064, -7.693, 20.339], [-1.236, -4.626, 20.311], [-3.568, -1.555, 20.353], [-2.0, -7.694, 20.352], [-4.314, -4.63, 20.374], [-0.473, -1.567, 20.356], [-5.849, -10.776, 20.332]]}}, {"contact_face": "(10-11)", "contact_strains_percent": [2.3, -6.0], "area_angstrom2": 56.9, "formula": "C54Cu47Si61Y10", "electron_barrier_eV": 0.47, "hole_barrier_eV": 1.75, "interface_energy_J_per_m2": 1.77, "rough_electron_barriers_at_the_semiconductors_upper_and_lower_faces_from_the_field_in_its_middle_eV": [0.4, 0.54], "k_mesh": [6, 4, 1], "largest_force_eV_per_angstrom": 0.057, "relaxation_settled": true, "thickest_mixed_layer_angstrom": 0.1, "contact_atoms": 57, "contact_atoms_over_3.6_angstrom_from_the_semiconductors": 39, "structure_from_the_learned_potential": {"lattice_angstrom": [[-6.157, 0.0, 0.0], [-3.079, -9.236, 0.0], [0.55, 2.436, 36.558]], "species": ["Y", "Y", "Cu", "Cu", "Cu", "Cu", "Cu", "Cu", "Cu", "Cu", "Cu", "Cu", "Y", "Cu", "Y", "Cu", "Cu", "Cu", "Cu", "Si", "Si", "Si", "Si", "Si", "Si", "C", "C", "C", "C", "C", "C", "Si", "Si", "Si", "Si", "Si", "Si", "C", "C", "C", "C", "C", "C", "Si", "Si", "Si", "Si", "Si", "Si", "C", "C", "C", "C", "C", "C", "Si", "Si", "Si", "Si", "Si", "Si", "C", "C", "C", "C", "C", "C", "Si", "Si", "Si", "Si", "Si", "Si", "C", "C", "C", "C", "C", "C", "Si", "Si", "Si", "Si", "Si", "Si", "C", "C", "C", "C", "C", "C", "Si", "Si", "Si", "Si", "Si", "Si", "C", "C", "C", "C", "C", "C", "Si", "Si", "Si", "Si", "Si", "Si", "C", "C", "C", "C", "C", "C", "Si", "Si", "Si", "Si", "Si", "Si", "C", "C", "C", "C", "C", "C", "Si", "Si", "Si", "Si", "Si", "Si", "Cu", "Si", "Cu", "Cu", "Cu", "Cu", "Y", "Y", "Cu", "Cu", "Cu", "Cu", "Cu", "Cu", "Cu", "Y", "Y", "Cu", "Cu", "Cu", "Cu", "Cu", "Cu", "Cu", "Cu", "Cu", "Cu", "Y", "Y", "Cu", "Cu", "Cu", "Cu", "Cu", "Cu", "Cu", "Cu", "Cu", "Cu"], "cartesian_positions_angstrom": [[-2.799, -5.951, -15.704], [-4.261, -1.332, -15.52], [-5.105, -8.234, -15.611], [-1.213, -1.333, -15.558], [-5.917, -5.924, -15.581], [-6.608, -3.628, -15.438], [-7.217, -7.836, -14.54], [-2.487, -3.135, -14.292], [-4.599, -4.249, -14.187], [-3.24, -8.753, -14.151], [-2.304, -0.4, -13.591], [-7.426, -5.194, -13.596], [-5.296, -6.732, -12.767], [-4.524, -0.135, -12.578], [-6.267, -2.785, -12.465], [-8.484, -7.094, -12.441], [-3.188, -2.1, -12.216], [-3.127, -4.593, -12.186], [-3.689, -9.122, -11.726], [-7.703, -4.651, -10.444], [-4.605, -4.623, -10.397], [-7.407, -7.693, -10.38], [-4.411, -1.482, -10.348], [-1.82, -1.521, -10.34], [-4.872, -7.725, -10.206], [-1.529, -3.096, -9.307], [-7.68, -6.149, -9.286], [-4.635, -3.071, -9.296], [-4.613, -6.131, -9.242], [-7.679, -9.207, -9.243], [-1.566, -0.024, -9.18], [-3.061, -6.159, -8.192], [-3.079, -3.088, -8.2], [-6.163, -3.069, -8.198], [-6.149, 0.002, -8.173], [-6.161, -6.132, -8.16], [-3.099, 0.001, -8.108], [-3.073, -4.619, -7.101], [-3.076, -7.691, -7.09], [-6.154, -1.54, -7.092], [-6.159, -4.596, -7.084], [-3.086, -1.561, -7.076], [-6.162, -7.676, -7.064], [-4.614, -4.614, -5.997], [-1.54, -4.61, -5.992], [-1.538, -1.543, -5.993], [-4.614, -7.688, -5.989], [-4.623, -1.55, -5.986], [-7.701, -7.689, -5.983], [-1.539, -3.076, -4.9], [-1.539, 0.002, -4.906], [-4.618, -3.083, -4.898], [-4.619, -0.001, -4.903], [-7.699, -6.15, -4.899], [-4.616, -6.152, -4.902], [-6.157, -6.157, -3.81], [-6.157, -3.079, -3.81], [-3.079, -6.157, -3.81], [-3.079, -3.079, -3.81], [-3.079, 0.0, -3.81], [0.0, 0.0, -3.81], [-6.157, -4.618, -2.721], [-6.157, -1.539, -2.721], [-3.079, -4.618, -2.721], [-3.079, -1.539, -2.721], [-6.157, -7.696, -2.721], [-3.079, -7.696, -2.721], [-4.618, -7.696, -1.633], [-4.618, -4.618, -1.633], [-7.696, -7.696, -1.633], [-1.539, -4.618, -1.633], [-1.539, -1.539, -1.633], [-4.618, -1.539, -1.633], [-4.618, -6.157, -0.544], [-4.618, -3.079, -0.544], [-7.696, -6.157, -0.544], [-1.539, -3.079, -0.544], [-1.539, 0.0, -0.544], [-4.618, 0.0, -0.544], [-3.079, -9.236, 0.544], [-3.079, -6.157, 0.544], [-6.157, -9.236, 0.544], [-6.157, -6.157, 0.544], [-6.157, -3.079, 0.544], [-3.079, -3.079, 0.544], [-3.079, -7.696, 1.633], [-3.079, -4.618, 1.633], [-6.157, -7.696, 1.633], [-6.157, -4.618, 1.633], [-6.157, -1.539, 1.633], [-3.079, -1.539, 1.633], [-4.618, -1.539, 2.721], [-7.696, -7.696, 2.721], [-1.539, -1.539, 2.721], [-4.618, -7.696, 2.721], [-4.618, -4.618, 2.721], [-1.539, -4.618, 2.721], [-7.696, -9.236, 3.81], [-7.696, -6.157, 3.81], [-4.618, -9.236, 3.81], [-4.618, -6.157, 3.81], [-4.618, -3.079, 3.81], [-1.539, -3.079, 3.81], [-3.078, -3.07, 4.892], [-6.156, -9.243, 4.906], [-6.158, -3.065, 4.894], [-3.079, -9.246, 4.909], [-3.078, -6.167, 4.894], [-6.157, -6.163, 4.895], [-6.164, -4.604, 5.955], [-3.076, -4.612, 5.956], [-6.153, -7.708, 6.0], [-3.076, -7.712, 6.001], [-3.078, -1.543, 6.018], [-6.158, -1.542, 6.033], [-4.622, -4.608, 7.014], [-1.541, -4.611, 7.033], [-7.691, -7.694, 7.084], [-4.614, -7.712, 7.094], [-4.606, -1.548, 7.126], [-1.552, -1.558, 7.134], [-4.626, -6.126, 8.08], [-7.682, -6.137, 8.119], [-4.616, -3.116, 8.177], [-1.571, -3.116, 8.206], [-7.67, -9.213, 8.221], [-1.547, -0.023, 8.236], [-3.078, -5.864, 9.117], [-6.141, -6.056, 9.215], [-6.182, -3.405, 9.223], [-6.128, -0.063, 9.304], [-3.094, -3.376, 9.346], [-6.162, -9.097, 9.375], [-5.218, -1.893, 10.582], [-3.381, -7.422, 10.788], [-5.729, -7.493, 10.998], [-2.724, -5.026, 11.467], [-3.206, -2.712, 11.65], [-3.96, -0.227, 11.76], [-5.81, -4.746, 11.904], [-1.158, -0.644, 12.009], [-7.749, -7.066, 12.167], [-3.9, -6.844, 12.948], [-5.17, -2.145, 13.027], [-1.488, -3.146, 13.458], [-6.007, -7.855, 13.539], [-3.632, -4.181, 13.709], [-8.256, -8.827, 13.836], [-8.071, -6.056, 14.936], [-3.398, -1.418, 15.014], [-4.948, -6.016, 14.951], [-6.492, -1.419, 14.972], [-5.712, -3.722, 14.868], [-4.13, -8.331, 14.98], [-1.636, -3.349, 15.978], [-6.254, -7.919, 16.009], [-3.889, -4.219, 16.396], [-8.468, -8.868, 16.476], [-6.11, -5.168, 16.923], [-1.463, -0.536, 16.981], [-4.349, -7.076, 17.976], [-5.905, -2.458, 17.938], [-7.432, -7.086, 17.973], [-2.816, -2.459, 17.95], [-2.083, -4.792, 17.938], [-3.556, -0.135, 18.004], [-4.194, -4.363, 18.947], [-8.762, -9.005, 19.027], [-6.393, -5.291, 19.452], [-1.745, -0.704, 19.564], [-2.43, -6.253, 19.943], [-4.032, -1.597, 19.905]]}, "structure_relaxed_in_r2scan": {"lattice_angstrom": [[-6.157, 0.0, 0.0], [-3.079, -9.236, 0.0], [0.528, 2.387, 36.561]], "species": ["Y", "Y", "Cu", "Cu", "Cu", "Cu", "Cu", "Cu", "Cu", "Cu", "Cu", "Cu", "Y", "Cu", "Y", "Cu", "Cu", "Cu", "Cu", "Si", "Si", "Si", "Si", "Si", "Si", "C", "C", "C", "C", "C", "C", "Si", "Si", "Si", "Si", "Si", "Si", "C", "C", "C", "C", "C", "C", "Si", "Si", "Si", "Si", "Si", "Si", "C", "C", "C", "C", "C", "C", "Si", "Si", "Si", "Si", "Si", "Si", "C", "C", "C", "C", "C", "C", "Si", "Si", "Si", "Si", "Si", "Si", "C", "C", "C", "C", "C", "C", "Si", "Si", "Si", "Si", "Si", "Si", "C", "C", "C", "C", "C", "C", "Si", "Si", "Si", "Si", "Si", "Si", "C", "C", "C", "C", "C", "C", "Si", "Si", "Si", "Si", "Si", "Si", "C", "C", "C", "C", "C", "C", "Si", "Si", "Si", "Si", "Si", "Si", "C", "C", "C", "C", "C", "C", "Si", "Si", "Si", "Si", "Si", "Si", "Cu", "Si", "Cu", "Cu", "Cu", "Cu", "Y", "Y", "Cu", "Cu", "Cu", "Cu", "Cu", "Cu", "Cu", "Y", "Y", "Cu", "Cu", "Cu", "Cu", "Cu", "Cu", "Cu", "Cu", "Cu", "Cu", "Y", "Y", "Cu", "Cu", "Cu", "Cu", "Cu", "Cu", "Cu", "Cu", "Cu", "Cu"], "cartesian_positions_angstrom": [[-2.8, -5.926, -15.754], [-4.267, -1.295, -15.579], [-5.102, -8.208, -15.659], [-1.227, -1.322, -15.607], [-5.93, -5.91, -15.598], [-6.609, -3.602, -15.449], [-7.215, -7.824, -14.588], [-2.52, -3.055, -14.251], [-4.605, -4.274, -14.21], [-3.23, -8.769, -14.2], [-2.302, -0.409, -13.636], [-7.444, -5.162, -13.649], [-5.368, -6.718, -12.731], [-4.506, -0.157, -12.614], [-6.259, -2.72, -12.544], [-8.436, -7.1, -12.479], [-3.082, -2.002, -12.046], [-3.124, -4.58, -12.2], [-3.712, -8.987, -11.843], [-7.665, -4.622, -10.448], [-4.646, -4.623, -10.414], [-7.425, -7.692, -10.394], [-4.636, -1.497, -10.372], [-1.566, -1.538, -10.324], [-4.849, -7.752, -10.218], [-1.523, -3.103, -9.265], [-7.676, -6.148, -9.304], [-4.635, -3.08, -9.288], [-4.614, -6.148, -9.26], [-7.687, -9.22, -9.26], [-1.566, -0.041, -9.174], [-3.058, -6.158, -8.207], [-3.081, -3.091, -8.196], [-6.156, -3.084, -8.172], [-6.148, 0.007, -8.162], [-6.16, -6.142, -8.172], [-3.106, -0.02, -8.121], [-3.074, -4.625, -7.098], [-3.074, -7.687, -7.087], [-6.15, -1.541, -7.081], [-6.153, -4.616, -7.073], [-3.09, -1.566, -7.068], [-6.163, -7.69, -7.074], [-4.611, -4.623, -5.993], [-1.54, -4.617, -5.993], [-1.538, -1.544, -5.991], [-4.616, -7.692, -5.993], [-4.622, -1.552, -5.98], [-7.699, -7.691, -5.986], [-1.539, -3.079, -4.9], [-1.539, 0.0, -4.904], [-4.618, -3.087, -4.895], [-4.618, -0.002, -4.9], [-7.698, -6.154, -4.898], [-4.616, -6.158, -4.899], [-6.157, -6.157, -3.81], [-6.157, -3.079, -3.81], [-3.079, -6.157, -3.81], [-3.079, -3.079, -3.81], [-3.079, 0.0, -3.81], [0.0, 0.0, -3.81], [-6.157, -4.618, -2.721], [-6.157, -1.539, -2.721], [-3.079, -4.618, -2.721], [-3.079, -1.539, -2.721], [-6.157, -7.696, -2.721], [-3.079, -7.696, -2.721], [-4.618, -7.696, -1.633], [-4.618, -4.618, -1.633], [-7.696, -7.696, -1.633], [-1.539, -4.618, -1.633], [-1.539, -1.539, -1.633], [-4.618, -1.539, -1.633], [-4.618, -6.157, -0.544], [-4.618, -3.079, -0.544], [-7.696, -6.157, -0.544], [-1.539, -3.079, -0.544], [-1.539, 0.0, -0.544], [-4.618, 0.0, -0.544], [-3.079, -9.236, 0.544], [-3.079, -6.157, 0.544], [-6.157, -9.236, 0.544], [-6.157, -6.157, 0.544], [-6.157, -3.079, 0.544], [-3.079, -3.079, 0.544], [-3.079, -7.696, 1.633], [-3.079, -4.618, 1.633], [-6.157, -7.696, 1.633], [-6.157, -4.618, 1.633], [-6.157, -1.539, 1.633], [-3.079, -1.539, 1.633], [-4.618, -1.539, 2.721], [-7.696, -7.696, 2.721], [-1.539, -1.539, 2.721], [-4.618, -7.696, 2.721], [-4.618, -4.618, 2.721], [-1.539, -4.618, 2.721], [-7.696, -9.236, 3.81], [-7.696, -6.157, 3.81], [-4.618, -9.236, 3.81], [-4.618, -6.157, 3.81], [-4.618, -3.079, 3.81], [-1.539, -3.079, 3.81], [-3.076, -3.068, 4.895], [-6.156, -9.243, 4.91], [-6.158, -3.063, 4.896], [-3.078, -9.246, 4.913], [-3.078, -6.168, 4.894], [-6.157, -6.164, 4.895], [-6.162, -4.604, 5.948], [-3.07, -4.615, 5.95], [-6.153, -7.708, 6.0], [-3.076, -7.712, 6.002], [-3.074, -1.541, 6.022], [-6.154, -1.542, 6.037], [-4.618, -4.606, 7.001], [-1.536, -4.609, 7.029], [-7.692, -7.698, 7.089], [-4.614, -7.708, 7.098], [-4.602, -1.55, 7.137], [-1.546, -1.556, 7.142], [-4.63, -6.117, 8.074], [-7.677, -6.137, 8.114], [-4.598, -3.13, 8.169], [-1.555, -3.124, 8.201], [-7.673, -9.212, 8.237], [-1.544, -0.018, 8.253], [-3.08, -5.881, 9.097], [-6.144, -6.029, 9.222], [-6.159, -3.392, 9.224], [-6.131, -0.055, 9.345], [-3.082, -3.344, 9.35], [-6.158, -9.062, 9.378], [-5.35, -1.883, 10.658], [-3.414, -7.36, 10.797], [-5.761, -7.458, 11.003], [-2.828, -5.005, 11.388], [-3.229, -2.649, 11.633], [-3.975, -0.209, 11.764], [-5.886, -4.696, 11.925], [-1.144, -0.534, 12.066], [-7.788, -7.043, 12.173], [-3.937, -6.758, 12.937], [-5.183, -2.101, 13.058], [-1.506, -3.07, 13.452], [-6.027, -7.794, 13.54], [-3.629, -4.16, 13.684], [-8.234, -8.797, 13.888], [-8.103, -6.044, 14.935], [-3.388, -1.399, 15.013], [-4.971, -5.99, 14.954], [-6.499, -1.401, 15.005], [-5.727, -3.705, 14.857], [-4.148, -8.313, 14.973], [-1.667, -3.368, 15.934], [-6.272, -7.912, 15.997], [-3.91, -4.204, 16.37], [-8.48, -8.851, 16.473], [-6.121, -5.153, 16.922], [-1.469, -0.508, 16.999], [-4.356, -7.063, 17.977], [-5.918, -2.456, 17.881], [-7.444, -7.092, 17.961], [-2.821, -2.466, 17.928], [-2.11, -4.802, 17.916], [-3.573, -0.145, 17.996], [-4.232, -4.36, 18.908], [-8.8, -9.036, 18.995], [-6.424, -5.3, 19.43], [-1.768, -0.752, 19.555], [-2.45, -6.258, 19.922], [-4.061, -1.632, 19.883]]}}], "notes_on_the_results": {"notes": ["the search could add or remove atoms at the chemical potentials given, as if from a reservoir, and the interface energy includes what that gained; had the two crystals been their only source, with pure elements left over, the same cells would give 2.15 J/m², or less if those elements reacted in turn"]}, "run_times": ["structure search with the learned potential PET-MAD, 2 runs (172 to 232 atoms): 980 to 1,314 s each on 16 vCPUs (AMD EPYC).", "r²SCAN relaxation in our DFT code, 2 runs (172 to 232 atoms): 229 to 561 s each on 16 vCPUs (AMD EPYC, Intel Xeon).", "r²SCAN single point in our DFT code (232 atoms): 1,186 s on 16 vCPUs (AMD EPYC).", "r²SCAN single point in our DFT code (172 atoms): 337 s on 16 vCPUs (AMD EPYC)."]}